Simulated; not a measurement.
{"property": "hyperfine couplings of a paramagnetic defect, as ESR and ENDOR would see them", "host": "wurtzite AlN", "formula": "AlN", "defect": "C on a site of N", "symbol": "C_N", "charge": 1, "spin_S": "1", "method": "Every coupling is calculated by DFT, and not measured, in the plane-wave PAW program VASP 6.6.1 (a patched build), with the tensors as in Szász, Hornos, Marsman and Gali (Phys. Rev. B 88, 075202). Each is under its method's name: the screened hybrid HSE06; DD-PBE0, an unscreened hybrid with a share of 1/ε∞ = 0.236 of exact exchange (with ε∞ from r²SCAN in our DFT code); the meta-GGA r²SCAN; or the GGA PBEsol. With less exact exchange a trapped carrier tends to spread further. The cell has 160 sites, on r²SCAN's lattice from our DFT code, with the Γ point alone, a cutoff of 400 eV and the PAW files Al_GW, C and N. The starting structure and the spin came from an earlier search over sites, shapes and spins, in r²SCAN and HSE06 in our DFT code. HSE06 relaxed it at that spin, aiming at forces under 0.05 eV/Å. Each method was then made self-consistent at that one structure and spin, from HSE06's orbitals. To show the one k-point's error, which is probably smaller in the hybrids, PBEsol was also run on a 2×2×2 Monkhorst–Pack mesh. The contact term includes VASP's perturbative term for the core's polarisation at C and N, which VASP finds with a GGA's potential in every method. It leaves out the frozen core's polarisation at Al. The calculation is scalar-relativistic, with no spin–orbit coupling, and so has no g shift and no orbital term. It has no vibrations either. Nuclear spins, moments and abundances are from EasySpin's table, after Stone (IAEA INDC(NDS)-0658 and 0650).", "lab_check": "For nuclei other than transition-metal guests' own, the method passed its check against 73 measured couplings of 45 centres: HSE06's median error in a coupling's size was 7%, with 65 within 30%. DD-PBE0's was 7%, r²SCAN's 10% and PBEsol's 19%. HSE06's median error in 16 measured quadrupole couplings' sizes was 8%, and 58 of 71 centres had the point group of their source's model. Signs weren't checked, and many of the measured values were read from abstracts or from others' tables. Another 8 measured centres have no finished calculation.", "known_error": "In tests in HSE06 on a few centres, the largest coupling of the atom with the most spin changed by up to 7% in a cell twice as large (5 centres, in SiC, AlN, Si₃N₄ and HfO₂), by up to 3% with a higher cutoff and finer grids (9 centres), and by under 1% when relaxed further (10). In the first two of those tests, weaker couplings changed by up to 11% and 6%. All of those were at the Γ point. For five more centres in smaller cells of InGaZnO₄, In₂O₃ and ZnO, three of them at a mean-value point, the higher cutoff and finer grids changed none by over 4%. In narrower gaps the spin reaches further, and the errors are larger: for Se⁺ in Si, in PBEsol, 512 sites on a mesh changed the nearest Si's coupling by about 20%, and a weaker one by over a factor of two. Each PAW file was tested on a few small radicals or free ions, against all-electron X2C in PySCF in the same functional, with the coupling's operator by our own code. Each isotope below has VASP's error in a for the worst test with s-like spin, and for the worst with pure p or d spin, whose a comes from polarisation alone, where there was such a test. Those errors are percentages of the all-electron HSE06 value, and a positive one lies on the side away from zero. With p or d spin, much of r²SCAN's and PBEsol's difference from HSE06 in a is this error in the core's treatment, so b and the atoms' spins compare the functionals more fairly. The field gradients weren't tested in that way. Quadrupole couplings of B, Zn, Ga, Ge and In may be somewhat off. Searching 61 defects again, with three times the random moves, found a lower state at 7 of their 183 stable charges (4%).", "definitions": "Couplings are for H = S·A·I, with the state's whole spin S, and include the sign of the isotope's magnetic moment. The isotropic part a is the contact term. The axial part b is half of the dipolar principal value of largest size, so an axial tensor has a + 2b along its axis and a − b across it. At g = 2, 28.0 MHz splits a line by 1 mT. Vzz is the electric field gradient's principal value of largest size, and η is |Vxx − Vyy|/|Vzz|. In the methods other than HSE06, b and Vzz are from the principal values whose axes lie nearest to HSE06's. An atom's spin is the net spin, in electrons, of all the space that is nearer to it than to any other atom, so a vacancy's is shared among its neighbours. The parts by angular momentum are those within its PAW sphere, which misses much of a diffuse orbital and can take in some of a neighbour's. Places are in Å from the defect's middle. They and the axes are in the Cartesian frame of the primitive cell below. A small v is a vacancy.", "notes": ["The quadrupole coupling of Al may be somewhat too small, through its PAW file."], "structure_in_HSE06": {"in_words": "One C lies on a 4-fold site of N, with 4 Al at 1.97 to 2.15 Å.", "atoms_as_element_x_y_z_spin": ["C 0.00 0.00 0.00 1.24", "Al -0.02 -1.89 0.56 0.01", "Al 1.64 1.08 0.57 0.06", "Al -1.66 1.07 0.58 0.06", "Al -0.01 0.05 -2.15 0.07"]}, "spin_on_all_atoms_by_element": {"HSE06": {"Al": 0.21, "C": 1.24, "N": 0.54}, "DD-PBE0": {"Al": 0.21, "C": 1.24, "N": 0.55}, "r²SCAN": {"Al": 0.2, "C": 1.19, "N": 0.61}, "PBEsol": {"Al": 0.23, "C": 1.06, "N": 0.71}, "PBEsol on the mesh": {"Al": 0.24, "C": 1.08, "N": 0.69}}, "isotopes": {"¹³C": {"I": "1/2", "γ/2π_MHz/T": 10.708, "natural_abundance_percent": 1.07, "tests_on_radicals": {"with s-like spin": {"all_electron_a_in_HSE06_MHz": 288, "VASP's_error_percent": {"HSE06": 1, "r²SCAN": 9, "PBEsol": 5}}, "with pure p spin": {"all_electron_a_in_HSE06_MHz": 83.2, "VASP's_error_percent": {"HSE06": 5, "r²SCAN": 40, "PBEsol": 19}}, "VASP's_error_in_b_in_HSE06_percent": 3}}, "²⁷Al": {"I": "5/2", "γ/2π_MHz/T": 11.103, "Q_barn": 0.1466, "natural_abundance_percent": 100.0, "tests_on_radicals": {"with s-like spin": {"all_electron_a_in_HSE06_MHz": 640, "VASP's_error_percent": {"HSE06": -1, "r²SCAN": -5, "PBEsol": 0}}, "with pure p spin": {"all_electron_a_in_HSE06_MHz": -118, "VASP's_error_percent": {"HSE06": 4, "r²SCAN": 11, "PBEsol": -4}}, "VASP's_error_in_b_in_HSE06_percent": 0}}, "¹⁴N": {"I": "1", "γ/2π_MHz/T": 3.078, "Q_barn": 0.02044, "natural_abundance_percent": 99.632, "tests_on_radicals": {"with s-like spin": {"all_electron_a_in_HSE06_MHz": 127, "VASP's_error_percent": {"HSE06": 2, "r²SCAN": 13, "PBEsol": 5}}, "with pure p spin": {"all_electron_a_in_HSE06_MHz": 26.2, "VASP's_error_percent": {"HSE06": 6, "r²SCAN": 67, "PBEsol": 22}}, "VASP's_error_in_b_in_HSE06_percent": 3}}}, "about_the_shells": "No symmetry was imposed on the runs. The approximate point group has those of the crystal's operations that keep the nearby atoms within 0.07 Å (0.2 Å in a flexible network, if its bonds match), and the main spins and their couplings within 15%, in HSE06 or on a mesh if one was run. Spins and tensors are averaged over it, since the supercell and its k-point often have less symmetry than the defect. Where they split like nuclei by more than that, the group found is too low. A shell is the nuclei of one element that lie about as far from the defect's middle and whose principal values match within about 5% of the largest, by symmetry or by chance. Its values are their mean, and its place, neighbours and axis are those of one of them. Only the defect's own atoms, those with the most spin and the most strongly coupled are given, and none that lies nearly as close to the defect's image in the next cell. The values are for one frozen structure, whose spin can be gathered on fewer atoms than ESR finds. A real centre that hops or tunnels between like distortions shows their average, and one on another of the host's sites may differ. This centre's point group is instead that of a tighter relaxation in our DFT code. Its atoms' places here fit that group too, but its main spins or their tensors depart from it by over 15%, so their means are rougher than usual.", "approximate_point_group": "Cs", "shells": [{"nucleus": "¹³C", "count": 1, "role": "the defect's own and the one with the most spin in HSE06", "place_Å": "0.00 0.00 0.00", "neighbours": "4 Al at 1.97 to 2.15 Å", "spin_on_each_atom": {"HSE06": 1.242, "DD-PBE0": 1.239, "r²SCAN": 1.189, "PBEsol": 1.065, "PBEsol on the mesh": 1.075}, "spin_in_its_sphere_in_HSE06": {"s": 0.027, "p": 0.644}, "isotropic_a_MHz": {"HSE06": 15.6, "DD-PBE0": 14.8, "r²SCAN": 61.0, "PBEsol": 23.3, "PBEsol on the mesh": 23.5}, "core's_part_of_a_in_HSE06_MHz": -66.0, "axial_b_MHz": {"HSE06": -29.1, "DD-PBE0": -29.1, "r²SCAN": -28.4, "PBEsol": -24.3, "PBEsol on the mesh": -24.5}, "principal_values_in_HSE06_MHz": [45.0, 44.5, -42.6], "axis_of_b_in_HSE06": "0.00 1.00 0.00"}, {"nucleus": "²⁷Al", "count": 1, "place_Å": "-0.02 -1.89 0.56", "from_the_nearest_atom_with_the_most_spin_Å": 1.97, "neighbours": "3 N at 1.86 to 1.89 Å and 1 C at 1.97 Å", "spin_on_each_atom": {"HSE06": 0.007, "DD-PBE0": 0.007, "r²SCAN": 0.002, "PBEsol": 0.01, "PBEsol on the mesh": 0.009}, "spin_in_its_sphere_in_HSE06": {"s": -0.005, "p": -0.005, "d": 0.007}, "isotropic_a_MHz": {"HSE06": -22.0, "DD-PBE0": -21.8, "r²SCAN": -24.1, "PBEsol": -18.4, "PBEsol on the mesh": -18.9}, "axial_b_MHz": {"HSE06": 1.12, "DD-PBE0": 1.12, "r²SCAN": 0.86, "PBEsol": 1.03, "PBEsol on the mesh": 1.0}, "principal_values_in_HSE06_MHz": [-23.3, -22.9, -19.7], "axis_of_b_in_HSE06": "0.00 1.00 -0.06", "quadrupole_coupling_eQVzz/h_MHz": {"HSE06": -3.18, "DD-PBE0": -3.17, "r²SCAN": -2.82, "PBEsol": -2.64, "PBEsol on the mesh": -2.53}, "η_in_HSE06": 0.94}, {"nucleus": "²⁷Al", "count": 1, "place_Å": "-0.01 0.05 -2.15", "from_the_nearest_atom_with_the_most_spin_Å": 2.15, "neighbours": "3 N at 1.85 Å and 1 C at 2.15 Å", "spin_on_each_atom": {"HSE06": 0.073, "DD-PBE0": 0.073, "r²SCAN": 0.067, "PBEsol": 0.068, "PBEsol on the mesh": 0.069}, "spin_in_its_sphere_in_HSE06": {"s": -0.002, "p": 0.027, "d": 0.018}, "isotropic_a_MHz": {"HSE06": -12.2, "DD-PBE0": -12.0, "r²SCAN": -8.59, "PBEsol": -3.27, "PBEsol on the mesh": -3.53}, "axial_b_MHz": {"HSE06": 7.61, "DD-PBE0": 7.61, "r²SCAN": 7.03, "PBEsol": 6.54, "PBEsol on the mesh": 6.6}, "principal_values_in_HSE06_MHz": [-19.9, -19.8, 3.0], "axis_of_b_in_HSE06": "0.00 -0.01 1.00", "quadrupole_coupling_eQVzz/h_MHz": {"HSE06": 18.4, "DD-PBE0": 18.4, "r²SCAN": 17.0, "PBEsol": 15.9, "PBEsol on the mesh": 16.0}, "η_in_HSE06": 0.02}, {"nucleus": "²⁷Al", "count": 2, "place_Å": "-1.66 1.07 0.58", "from_the_nearest_atom_with_the_most_spin_Å": 2.06, "neighbours": "3 N at 1.84 to 1.87 Å and 1 C at 2.06 Å", "spin_on_each_atom": {"HSE06": 0.056, "DD-PBE0": 0.056, "r²SCAN": 0.05, "PBEsol": 0.053, "PBEsol on the mesh": 0.054}, "spin_in_its_sphere_in_HSE06": {"s": -0.001, "p": 0.023, "d": 0.017}, "isotropic_a_MHz": {"HSE06": -8.36, "DD-PBE0": -8.23, "r²SCAN": -8.38, "PBEsol": -3.42, "PBEsol on the mesh": -2.04}, "axial_b_MHz": {"HSE06": 6.9, "DD-PBE0": 6.89, "r²SCAN": 6.24, "PBEsol": 5.89, "PBEsol on the mesh": 6.0}, "principal_values_in_HSE06_MHz": [-15.5, -15.0, 5.44], "axis_of_b_in_HSE06": "0.80 -0.50 -0.31", "quadrupole_coupling_eQVzz/h_MHz": {"HSE06": 11.0, "DD-PBE0": 11.0, "r²SCAN": 9.78, "PBEsol": 8.9, "PBEsol on the mesh": 9.08}, "η_in_HSE06": 0.38}, {"nucleus": "¹⁴N", "count": 4, "place_Å": "-3.10 0.07 -0.05", "from_the_nearest_atom_with_the_most_spin_Å": 3.11, "neighbours": "4 Al at 1.87 to 1.91 Å", "spin_on_each_atom": {"HSE06": 0.063, "DD-PBE0": 0.063, "r²SCAN": 0.067, "PBEsol": 0.072, "PBEsol on the mesh": 0.068}, "spin_in_its_sphere_in_HSE06": {"s": 0.002, "p": 0.047}, "isotropic_a_MHz": {"HSE06": 2.1, "DD-PBE0": 2.05, "r²SCAN": 2.85, "PBEsol": 1.41, "PBEsol on the mesh": 1.53}, "core's_part_of_a_in_HSE06_MHz": -1.73, "axial_b_MHz": {"HSE06": 1.85, "DD-PBE0": 1.86, "r²SCAN": 1.97, "PBEsol": 1.96, "PBEsol on the mesh": 1.84}, "principal_values_in_HSE06_MHz": [5.8, 0.26, 0.23], "axis_of_b_in_HSE06": "1.00 -0.04 0.02", "quadrupole_coupling_eQVzz/h_MHz": {"HSE06": 0.43, "DD-PBE0": 0.43, "r²SCAN": 0.44, "PBEsol": 0.43, "PBEsol on the mesh": 0.4}, "η_in_HSE06": 0.55}, {"nucleus": "¹⁴N", "count": 2, "place_Å": "-1.57 0.97 -2.54", "from_the_nearest_atom_with_the_most_spin_Å": 3.14, "neighbours": "4 Al at 1.85 to 1.92 Å", "spin_on_each_atom": {"HSE06": 0.052, "DD-PBE0": 0.052, "r²SCAN": 0.056, "PBEsol": 0.06, "PBEsol on the mesh": 0.06}, "spin_in_its_sphere_in_HSE06": {"s": 0.002, "p": 0.038}, "isotropic_a_MHz": {"HSE06": 1.87, "DD-PBE0": 1.83, "r²SCAN": 2.52, "PBEsol": 1.35, "PBEsol on the mesh": 1.33}, "core's_part_of_a_in_HSE06_MHz": -1.41, "axial_b_MHz": {"HSE06": 1.54, "DD-PBE0": 1.54, "r²SCAN": 1.64, "PBEsol": 1.61, "PBEsol on the mesh": 1.63}, "principal_values_in_HSE06_MHz": [4.95, 0.35, 0.31], "axis_of_b_in_HSE06": "0.50 -0.31 0.81", "quadrupole_coupling_eQVzz/h_MHz": {"HSE06": 0.38, "DD-PBE0": 0.38, "r²SCAN": 0.38, "PBEsol": 0.37, "PBEsol on the mesh": 0.37}, "η_in_HSE06": 0.55}, {"nucleus": "¹⁴N", "count": 1, "place_Å": "-0.01 -1.75 -2.55", "from_the_nearest_atom_with_the_most_spin_Å": 3.1, "neighbours": "4 Al at 1.85 to 1.92 Å", "spin_on_each_atom": {"HSE06": 0.046, "DD-PBE0": 0.046, "r²SCAN": 0.05, "PBEsol": 0.053, "PBEsol on the mesh": 0.053}, "spin_in_its_sphere_in_HSE06": {"s": 0.002, "p": 0.034}, "isotropic_a_MHz": {"HSE06": 1.73, "DD-PBE0": 1.7, "r²SCAN": 2.24, "PBEsol": 1.2, "PBEsol on the mesh": 1.2}, "core's_part_of_a_in_HSE06_MHz": -1.26, "axial_b_MHz": {"HSE06": 1.38, "DD-PBE0": 1.38, "r²SCAN": 1.48, "PBEsol": 1.49, "PBEsol on the mesh": 1.46}, "principal_values_in_HSE06_MHz": [4.5, 0.36, 0.34], "axis_of_b_in_HSE06": "0.00 0.55 0.83", "quadrupole_coupling_eQVzz/h_MHz": {"HSE06": 0.25, "DD-PBE0": 0.24, "r²SCAN": 0.26, "PBEsol": 0.28, "PBEsol on the mesh": 0.24}, "η_in_HSE06": 0.88}, {"nucleus": "¹⁴N", "count": 1, "place_Å": "-0.01 -1.75 2.45", "from_the_nearest_atom_with_the_most_spin_Å": 3.01, "neighbours": "4 Al at 1.89 Å", "spin_on_each_atom": {"HSE06": 0.043, "DD-PBE0": 0.043, "r²SCAN": 0.048, "PBEsol": 0.052, "PBEsol on the mesh": 0.053}, "spin_in_its_sphere_in_HSE06": {"s": 0.002, "p": 0.031}, "isotropic_a_MHz": {"HSE06": 1.55, "DD-PBE0": 1.51, "r²SCAN": 2.03, "PBEsol": 1.07, "PBEsol on the mesh": 1.1}, "core's_part_of_a_in_HSE06_MHz": -1.16, "axial_b_MHz": {"HSE06": 1.29, "DD-PBE0": 1.29, "r²SCAN": 1.43, "PBEsol": 1.44, "PBEsol on the mesh": 1.45}, "principal_values_in_HSE06_MHz": [4.12, 0.27, 0.26], "axis_of_b_in_HSE06": "0.00 -0.57 0.82", "quadrupole_coupling_eQVzz/h_MHz": {"HSE06": -0.18, "DD-PBE0": -0.18, "r²SCAN": -0.19, "PBEsol": -0.2, "PBEsol on the mesh": -0.17}, "η_in_HSE06": 0.58}], "zero_field_splitting": {"about": "It's for H = D(Sz² − S(S+1)/3) + E(Sx² − Sy²), and has only the electrons' magnetic dipole interaction, in one spin-polarised determinant. That leaves out spin–orbit coupling, which matters beside heavier atoms, or where two spins share one atom or a diatomic. It isn't corrected for spin contamination, which can change it by tens of per cent. A D or an E under about 150 MHz can be wholly the supercell's, and where E is near D/3, D's sign means little. Unless symmetry makes it zero, a small E beside a large D is rough, and is given only as a bound. It missed its check against 8 measured centres in diamond, SiC and h-BN: HSE06's median error in D's size was 42%, with 6 too large, and PBEsol's was 23%.", "D_MHz": {"HSE06": 15475, "DD-PBE0": 15400, "r²SCAN": 14888, "PBEsol": 11221}, "size_of_E_MHz": {"HSE06": "under 210", "DD-PBE0": "under 200", "r²SCAN": "under 190", "PBEsol": "under 140"}, "axis_in_HSE06": "0.00 1.00 -0.01"}, "agreement_between_methods": {"about": "Each is against HSE06. The overlap is 1 − Σ|s − s′|/Σ(|s| + |s′|) over all atoms, and is 1 where their spins are the same. The counts and the mean are over the shells above that have a principal value of 5 MHz or more in HSE06, and the mean is of the changes' sizes, in the principal value whose axis lies nearest to that of HSE06's largest. DD-PBE0 has nearly HSE06's share of exact exchange in this host, so their agreement is little test.", "DD-PBE0": {"overlap_of_the_atoms'_spins": 1.0, "shells_with_the_same_sign_of_a": "5 of 5", "same_strongest_shell": true, "mean_change_in_the_largest_principal_value_percent": 1}, "r²SCAN": {"overlap_of_the_atoms'_spins": 0.96, "shells_with_the_same_sign_of_a": "5 of 5", "same_strongest_shell": true, "mean_change_in_the_largest_principal_value_percent": 30}, "PBEsol": {"overlap_of_the_atoms'_spins": 0.91, "shells_with_the_same_sign_of_a": "5 of 5", "same_strongest_shell": true, "mean_change_in_the_largest_principal_value_percent": 24}}, "host_crystal": {"space_group": "P6_3mc", "primitive_cell_Å": ["3.1071 0.0000 0.0000", "-1.5536 2.6908 0.0000", "0.0000 0.0000 4.9789"], "supercell_matrix": [[-4, 0, 0], [1, -2, 2], [2, 5, 0]], "nearest_image_Å": 12.4}, "run_times": ["a rough start in PBEsol or PBEsol+U, an HSE06 relaxation, and the couplings in HSE06 and then in the three other methods, and in PBEsol on a mesh, in VASP (160 atoms): 2,914 s on 16 vCPUs (AMD EPYC)."]}